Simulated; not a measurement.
{"formula": "Tm3Au3Sb4", "space_group": "I-43d", "property": "large polarons", "method": {"name": "r²SCAN, by Fröhlich's model and Feynman's solution of it, from the band masses, the Born charges and the vibrations at Γ", "program": "our DFT code", "known_error": "In our tests on six simple semiconductors and halides, the electrons' coupling lay within 20% of the value that follows from measurements in five (listed by Devreese, arXiv:cond-mat/0004497) and was half of it in CuCl (whose measured phonon we took from memory), and holes, edges of d or f bands and compounds of Pb, Bi or Po weren't tested; none of those tests used our PAW files with 4f in the core."}, "notes": ["Spin–orbit coupling is left out. Where an edge is made of the levels of Au or Sb, other than s levels, it can change that carrier's mass severalfold, and the other values change with the mass.", "With 4f held in the core, the band edges are those of the other electrons, and the real crystal may have a 4f level between them.", "Masses are in electron masses, at the polar phonons' energy from each band edge, and α is the Fröhlich coupling. The model leaves out short-range forces, which can trap a carrier whatever its α.", "Here k is in the reciprocal vectors of the cell that is given.", "The remaining notes are on the crystal's structure and ground state.", "Tm is calculated as trivalent, with its 4f electrons held in the core, so their moment and levels are left out. Its PAW file is pslibrary's, regenerated with an added f projector that was set by agreement with VASP.", "Tm's empty 4f level may really lie below the conduction band, and narrow the gap.", "The ground state's values with spin–orbit coupling are our DFT code's without it, plus the changes that VASP finds in r²SCAN, since our DFT code can't add it with our PAW files that hold 4f electrons in the core."], "caution": "Some of these results are doubtful; see the notes after them.", "values": {"electron_frohlich_coupling": 0.209, "electron_polaron_binding_meV": 2.6, "electron_polaron_mass_m_e": 0.28, "hole_frohlich_coupling": 0.346, "hole_polaron_binding_meV": 4.3, "hole_polaron_mass_m_e": 0.76, "mean_longitudinal_polar_phonon_meV": 12}, "structure": {"cell": {"a": 9.811}, "sites": [["Tm", "12a", 0.375, 0, 0.25], ["Au", "12b", 0.875, 0, 0.25], ["Sb", "16c", 0.0885, 0.0885, 0.0885]], "relaxed_in": "r²SCAN", "starting_structure": "a calculated one from the Materials Project"}, "ground_state": {"method": "r²SCAN", "program": "our DFT code", "energy_above_hull_meV_per_atom": 0, "magnetic_order_without_4f_moments": "none"}, "notes_on_the_results": {"notes": ["ε∞ is 23.03 and ε₀ is 31.8, and 1/ε∞ − 1/ε₀, as a mean over directions, is 0.0119. The longitudinal polar modes that screen most lie between 6 and 15 meV.", "Electrons, at Γ: the conductivity mass is 0.27, and α uses ⟨√m⟩² = 0.27, over 2 bands. Summed over the polar modes, α is 0.21, and with a mean phonon of 12 meV the length √(ħ/2mω) is 34.1 Å. The polaron is bound by 2.6 meV, and its mass is 0.28. Another valley at a point near k = (0.58, 0, 0), 0.09 eV further from the gap, is left out.", "Holes, at a point near k = (0.29, 0.29, 0): the conductivity mass is 0.71, and α uses ⟨√m⟩² = 0.73. Summed over the polar modes, α is 0.35, and with a mean phonon of 12 meV the length √(ħ/2mω) is 20.6 Å. The polaron is bound by 4.3 meV, and its mass is 0.76.", "With so narrow a calculated gap, ε∞ and a light band's mass can be far off, and the polarons' values with them.", "The remaining notes are on the crystal's structure and ground state.", "Without spin–orbit coupling, a narrow gap in r²SCAN of a compound of Sb, Te, Hg or Tl can be too wide as well as too narrow."]}, "run_times": {"this_property": ["Our DFT code, r²SCAN DFPT Γ-point phonons, permittivity and Born charges with their ground state (20 atoms, 4×4×4 k-mesh, 8×8×8 k-mesh for the field's response in a reduced basis): 16 min on 16 vCPUs (Intel Xeon).", "Our DFT code, r²SCAN single point with band energies, 2 runs (20 atoms, 4×4×4 k-mesh): 46 s (bands at 49 k-points) and 63 s (bands at 92 k-points) on 16 vCPUs (Intel Xeon).", "Our DFT code, r²SCAN single point with band energies, 3 runs (20 atoms, 4×4×4 k-mesh): from 40 s (bands at 1 k-point) to 74 s (bands at 12 k-points) on 4 vCPUs (Intel Xeon), summing to 2.8 min.", "Together these used 4.9 vCPU-hours."]}}